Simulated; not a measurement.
{"formula": "Ag2ZnF5", "space_group": "Cc", "property": "lattice thermal conductivity", "of": {"temperature_K": 300}, "method": {"name": "harmonic phonons by finite displacements in r²SCAN", "program": "Our DFT code for the forces and phonopy 4.13 for the interpolation, with our own scripts for the force constants and sums", "known_error": "In our tests of r²SCAN, 11 of 136 crystals with a measured structure had an imaginary mode, and in 7 crystals whose lowest mode was at 20i to 73i cm⁻¹, VASP's lay within 9 cm⁻¹ of it."}, "notes": ["The remaining notes are on the crystal's structure and ground state.", "r²SCAN can choose the wrong magnetic order, or give one to a crystal that really has none."], "caution": "Some of these results are doubtful; see the notes after them.", "values": {"conductivity_W_per_m_K": null}, "structure": {"cell": {"a": 11.862, "b": 5.494, "c": 7.433, "beta": 116.28}, "sites": [["Ag", "4a", 0, 0.0047, 0], ["Ag", "4a", 0.18, 0.4784, 0.8236], ["Zn", "4a", 0.3155, 0.0116, 0.1145], ["F", "4a", 0.1269, 0.1952, 0.4358], ["F", "4a", 0.1946, 0.2744, 0.0996], ["F", "4a", 0.2946, 0.131, 0.845], ["F", "4a", 0.3782, 0.3048, 0.5863], ["F", "4a", 0.4706, 0.2189, 0.2335]], "relaxed_in": "r²SCAN", "starting_structure": "a calculated one from the Alexandria database"}, "ground_state": {"method": "r²SCAN", "program": "our DFT code", "energy_above_hull_meV_per_atom": 39, "magnetic_order": "ferromagnetic", "kind_of_order_is_decided_in_this_method": false}, "notes_on_the_results": {"notes": ["No conductivity was calculated, since the Boltzmann equation needs every phonon to be real.", "There are imaginary modes at 1 of the 6 wavevectors that were calculated. The lowest calculated mode is 38i cm⁻¹ at Γ. It has 59% of its kinetic energy on F and 40% on Ag. F moves furthest. So the crystal would distort at 0 K, unless zero-point motion prevents it. Heat can make such a structure stable, which harmonic phonons can't show.", "The remaining notes are on the crystal's structure and ground state.", "The magnetic order is undecided, since the lowest states are too close to rank with confidence.", "Without a U, the gap in r²SCAN of a compound with moments on an open d shell can be several times too narrow."]}, "run_times": {"this_property": ["Our DFT code, r²SCAN single point, 217 runs (spin-polarised): from 20 s (16 atoms, 288 k-points) to 5.7 min (32 atoms, 144 k-points) on 16 vCPUs, summing to 5.5 h.", "Our DFT code, PBEsol+U single point, 4 runs (16 atoms, spin-polarised): from 12 s (30 k-points, light settings) to 22 s (45 k-points) on 4 vCPUs (Intel Xeon), summing to 72 s.", "Our DFT code, PBEsol+U single point, 2 runs (16 atoms, spin-polarised): 42 s (240 k-points) and 42 s (200 k-points) on 16 vCPUs (Intel Xeon).", "Our DFT code, PBEsol+U search for the lowest filling of the orbitals, 2 runs (16 atoms, spin-polarised, light settings): 16 s (15 k-points) and 23 s (12 k-points) on 4 vCPUs (Intel Xeon).", "Our DFT code, PBEsol+U relaxation (16 atoms, 100 k-points, spin-polarised, 13 steps): 47 s on 16 vCPUs (AMD EPYC).", "Our DFT code, PBEsol+U single point with band energies, 2 runs (16 atoms, 200 k-points, spin-polarised): 22 s (bands at 27 k-points) and 69 s (bands at 154 k-points) on 16 vCPUs (Intel Xeon).", "Our DFT code, PBEsol+U DFPT permittivity and Born charges with their ground state (16 atoms, 120 k-points, further k-points of its own for the field's response, spin-polarised): 2.2 min on 16 vCPUs (Intel Xeon).", "phonopy, phonon spectrum and thermal properties from given force constants (16 atoms): 7 s on 4 vCPUs (AMD EPYC).", "phonopy, phonon density of states from given force constants (16 atoms): 3 s on 4 vCPUs (AMD EPYC).", "Together these used 89 vCPU-hours."]}}